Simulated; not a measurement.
{"formula": "NiRh2", "space_group": "Pmmm", "property": "band gap", "method": {"name": "HSE06, without phonons or spin–orbit coupling", "program": "dft", "known_error": "In our tests HSE06 closed several narrow gaps, of up to 0.3 eV, and an optical one of 0.75 eV. A zero can also be false where the real crystal has a lower symmetry."}, "notes": ["The remaining notes are on the crystal's structure and ground state.", "r²SCAN can give a metal moments that are too large, or that the real one lacks, and can choose the wrong order."], "caution": "The crystal's structure or ground state is in some doubt; see the notes after the results.", "structure": {"cell": {"a": 2.651, "b": 3.696, "c": 7.887}, "sites": [["Ni", "2q", 0, 0, 0.3397], ["Rh", "1a", 0, 0, 0], ["Rh", "1h", 0.5, 0.5, 0.5], ["Rh", "2t", 0.5, 0.5, 0.1726]], "relaxed_in": "r²SCAN", "starting_structure": "a calculated one from the Alexandria database"}, "values": {"band_gap_eV": 0.0}, "ground_state": {"method": "r²SCAN", "program": "dft", "energy_above_hull_meV_per_atom": 38, "band_gap_eV": 0.0, "magnetic_order": "antiferromagnetic", "kind_of_order_is_decided_in_this_method": false}, "notes_on_the_results": {"notes": ["HSE06's result is from a start with a U on the d or f orbitals (but none in the result), which ends 13 meV per atom below the usual start, with no atom moved.", "The remaining notes are on the crystal's structure and ground state.", "The magnetic order is undecided, since the lowest states are too close to rank with confidence.", "The ground state leaves out spin–orbit coupling, which is strong on Rh, and can change or remove the moments, and with them the order and any gap."]}, "run_times": {"this_property": ["HSE06 single point with band energies, 2 runs (12 atoms, 100 k-points, bands at 14 k-points, spin-polarised): 93 s to 1.9 min each on 16 vCPUs (Intel Xeon).", "HSE06 single point (12 atoms, 100 k-points, spin-polarised): 90 s on 16 vCPUs (Intel Xeon).", "Together these used 78 vCPU-minutes."]}}